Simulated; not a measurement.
{"material": "amorphous SiO₂/largely crystalline HfO₂ with an oxide layer of 75% Yb and 25% Be", "family": "dipole layers between amorphous silica and largely crystalline hafnia", "design": {"dopant": "Be", "codopant": "Yb", "share": 75}, "added_cations_1e14_per_cm2": {"Be": 1.81, "Yb": 5.44}, "method": "Learned potentials made this structure. NEP89 quenched the two films, and PET-MAD relaxed them, and then, with every mass set to 25 u, melted the middle of the stack at 5000 K, held it at 3200 K for 4.5 ps, cooled it to 1400 K in 9 ps and then to 100 K, and relaxed it. r²SCAN in VASP at 420 eV (PAW, Γ point, dipole correction) then relaxed it for up to 12 steps, towards 0.12 eV/Å. Atoms tagged 0 stayed where the potentials put them, and those tagged 2 moved as one body. A threshold shift is the vacuum step of a blank, which is the same stack with a layer of HfO₂, less this stack's. The learned potential is poor for open 4f shells, so it melted Lu in place of Yb, and only the DFT relaxation tells the two apart. There Yb is trivalent, with its 4f electrons held in the core, so their levels are left out of the gap. Our DFT code has no PAW file of Eu, Gd or Yb with 4f in the core, so VASP calculated these cells. The undoped ones are our DFT code's.", "check_against_measurements": "This method missed its check: for six elements, differences between mean shifts were 0.32 V off, where 0.25 was allowed and predicting no change gives 0.44. That supports a large change's direction, and not its size. The other quantities are unchecked. No measured shift was compared for Be. No measured shift was compared for Yb.", "limits": "There is no silicon channel, gate metal or fixed charge, and the layer was put at the interface by hand. The potentials have no explicit long-range electrostatics. PET-MAD's energies favour large dipoles more than r²SCAN's do, so it probably exaggerates differences between layers. The slab's free faces can set its gap. The melt's height is fixed by an assumed volume for each oxide, which the added thickness mostly repeats.", "note": "This is one small glass. Its step scatters from glass to glass by 0.6 to 1.2 V, depending on the layer, so only the mean of many is a prediction. A state's shares are of its weight inside VASP's PAW spheres, and another division would give other shares.", "zero_of_the_shifts": "The blank only adds HfO₂ to HfO₂, which should shift nothing, yet its vacuum step lies 0.26 ± 0.05 V from that of the stack with no layer, for an unknown cause. So the zero of these shifts is unsure by about that much, and those from the blank were mostly more negative than the measured ones.", "threshold_shift_of_all_cells_V": {"mean": -0.31, "standard_error": 0.082, "cells": 125, "mean_from_the_stack_with_no_layer": -0.051}, "r2SCAN": {"vacuum_step_hafnia_less_silica_eV": -1.4, "slab_gap_eV": 3.616, "highest_filled_state_shares": {"O": 0.8, "Si": 0.0, "Hf": 0.01, "Yb": 0.19, "Be": 0.01}, "lowest_empty_state_shares": {"O": 0.15, "Si": 0.0, "Hf": 0.85, "Yb": 0.0, "Be": 0.0}, "threshold_shift_V": -0.391, "largest_force_left_eV_per_angstrom": 0.813, "dopants": {"Be": {"effective_coordination_number": 2.79, "oxygen_bond_angstrom": 1.564, "share_of_its_oxygens_on_Si": 0.5, "share_of_its_oxygens_on_Hf": 0.33}, "Yb": {"effective_coordination_number": 5.14, "oxygen_bond_angstrom": 2.181, "share_of_its_oxygens_on_Si": 0.54, "share_of_its_oxygens_on_Hf": 0.54}}, "Si_O_Si_bridges": 41, "oxygens_on_one_Si": 14, "O_O_bonds": 0}, "structure_from_the_learned_potentials": {"cell_angstrom": [10.5, 10.5, 29.0], "elements": "O O Si O Si O Si O O O O Si O Si O O Si O O O O O O Si O O O O Si O O O Si Si Si O O Si O O Si O Si O O Si Si O O Si O Si Si O Si Si O O O O O O O O O O O Si O O Si Si Hf O O Hf O Hf Hf O O O O O O Hf O Hf O O O O O Hf Hf O Hf Hf O O Hf Hf O O Hf Hf Hf O O Hf O Hf O O O O O O Hf Hf O O O Hf O Hf O O O O O O O O O O O O Hf O O O Hf Hf Yb O O Yb O O O O O Yb Yb O Be O Yb Yb Be O O", "tags": "1110001100010010101011111100111101111010010011000101000010111001101101012222221122122222112122221221112112112121112222121212112111211111211211211111111111111111111", "positions_angstrom": [[8.075, 3.172, 10.584], [3.578, 5.37, 10.294], [7.954, 0.515, 14.923], [10.055, 2.446, 9.126], [4.059, 4.326, 6.176], [10.076, 6.903, 7.968], [2.964, 5.924, 11.743], [5.204, 8.74, 14.841], [9.13, 8.247, 6.09], [6.52, 6.773, 7.931], [8.006, 0.011, 6.022], [5.215, 7.742, 11.645], [5.602, 4.932, 6.11], [1.937, 6.441, 5.868], [0.636, 7.473, 9.893], [5.473, 0.71, 6.759], [6.559, 5.148, 12.304], [7.048, 4.171, 8.163], [5.903, 6.602, 12.587], [9.766, 10.467, 7.874], [9.098, 0.775, 10.513], [5.633, 7.867, 10.093], [9.925, 9.292, 17.951], [3.331, 1.866, 9.541], [4.615, 2.923, 9.529], [9.378, 6.923, 11.73], [3.003, 5.303, 5.33], [2.064, 6.485, 7.494], [5.448, 9.838, 13.67], [5.706, 3.855, 12.803], [2.263, 3.126, 9.645], [3.516, 5.109, 13.066], [3.913, 1.186, 6.603], [9.507, 6.98, 10.149], [7.718, 4.461, 9.673], [3.62, 7.438, 11.776], [1.416, 5.714, 11.834], [9.46, 9.825, 6.384], [6.66, 5.182, 10.676], [7.665, 1.368, 8.216], [1.809, 9.397, 6.126], [8.284, 7.909, 9.605], [6.841, 5.403, 7.108], [6.835, 9.361, 8.135], [3.992, 0.061, 13.432], [9.487, 2.376, 10.718], [6.793, 7.977, 8.99], [0.389, 10.054, 5.601], [3.007, 0.001, 5.893], [3.071, 0.95, 12.365], [3.948, 2.685, 5.884], [3.513, 4.153, 9.252], [1.074, 7.456, 8.329], [0.328, 6.162, 5.563], [9.141, 1.09, 8.891], [9.542, 6.713, 6.441], [2.43, 7.698, 15.313], [3.537, 4.511, 7.657], [3.383, 2.514, 12.654], [7.832, 10.024, 16.206], [9.094, 5.372, 9.719], [3.166, 1.264, 8.048], [1.465, 8.93, 7.689], [1.01, 3.714, 19.597], [6.482, 0.471, 14.131], [2.218, 7.992, 5.364], [1.64, 0.496, 12.868], [4.207, 3.699, 13.397], [8.254, 5.712, 6.328], [3.32, 0.776, 10.752], [6.946, 0.243, 7.265], [0.287, 4.468, 15.678], [9.837, 8.865, 23.232], [2.833, 2.368, 21.663], [8.082, 4.772, 23.659], [8.086, 0.958, 22.144], [9.831, 2.37, 21.661], [4.584, 0.958, 22.147], [4.539, 5.21, 18.262], [8.088, 1.286, 19.983], [2.834, 7.616, 21.647], [1.085, 10.01, 23.664], [7.94, 9.041, 19.485], [8.088, 10.014, 23.665], [9.835, 5.088, 21.844], [6.336, 8.867, 23.236], [6.334, 10.343, 21.855], [1.087, 6.204, 22.127], [8.211, 3.778, 19.257], [8.062, 6.486, 19.924], [4.582, 10.013, 23.67], [5.786, 8.805, 17.63], [9.84, 7.616, 21.644], [2.836, 3.621, 23.245], [6.334, 3.624, 23.24], [8.083, 2.328, 23.616], [2.849, 2.706, 19.616], [9.833, 3.622, 23.243], [9.836, 10.342, 21.848], [7.937, 2.058, 15.447], [4.548, 10.488, 18.251], [8.189, 5.376, 17.986], [4.586, 2.326, 23.62], [7.586, 6.096, 15.869], [6.263, 7.85, 19.545], [1.085, 0.957, 22.143], [9.853, 2.532, 19.591], [1.055, 6.576, 20.029], [1.085, 7.568, 23.603], [9.842, 7.918, 19.528], [1.085, 4.766, 23.66], [5.951, 7.362, 16.162], [1.03, 1.198, 20.003], [1.144, 9.051, 19.695], [6.335, 5.089, 21.839], [8.088, 7.574, 23.598], [6.33, 2.369, 21.66], [2.837, 5.086, 21.846], [2.83, 7.935, 19.544], [8.086, 6.207, 22.125], [2.89, 6.532, 18.116], [4.586, 4.77, 23.661], [2.871, 9.321, 17.785], [2.835, 8.865, 23.235], [2.778, 1.332, 18.192], [8.272, 0.003, 18.094], [1.081, 2.323, 23.617], [4.623, 6.469, 19.97], [0.859, 3.054, 15.107], [6.389, 1.154, 18.009], [6.337, 7.619, 21.646], [4.363, 0.804, 16.289], [2.999, 3.859, 17.841], [4.569, 9.06, 19.812], [5.751, 9.139, 12.268], [9.857, 1.327, 17.993], [4.589, 7.573, 23.598], [6.354, 6.4, 18.053], [6.357, 2.61, 19.485], [2.835, 10.341, 21.851], [9.779, 6.574, 18.046], [4.644, 1.264, 19.94], [4.586, 6.205, 22.126], [1.079, 10.497, 18.177], [2.676, 2.336, 16.228], [1.618, 5.298, 16.076], [4.466, 6.093, 16.221], [1.117, 5.356, 18.248], [6.099, 3.801, 17.663], [10.213, 2.844, 12.064], [4.64, 3.791, 19.794], [9.868, 5.225, 14.588], [9.145, 0.167, 13.955], [2.926, 9.585, 15.406], [0.142, 1.501, 13.792], [9.899, 4.272, 17.056], [8.319, 5.505, 14.634], [7.889, 5.069, 13.214], [5.964, 2.323, 16.065], [10.075, 5.143, 12.425], [2.801, 6.414, 15.923], [4.281, 3.264, 14.966], [1.435, 0.491, 16.078]]}, "structure_after_r2SCAN": {"cell_angstrom": [10.5, 10.5, 29.0], "elements": "O O Si O Si O Si O O O O Si O Si O O Si O O O O O O Si O O O O Si O O O Si Si Si O O Si O O Si O Si O O Si Si O O Si O Si Si O Si Si O O O O O O O O O O O Si O O Si Si Hf O O Hf O Hf Hf O O O O O O Hf O Hf O O O O O Hf Hf O Hf Hf O O Hf Hf O O Hf Hf Hf O O Hf O Hf O O O O O O Hf Hf O O O Hf O Hf O O O O O O O O O O O O Hf O O O Hf Hf Yb O O Yb O O O O O Yb Yb O Be O Yb Yb Be O O", "tags": "1110001100010010101011111100111101111010010011000101000010111001101101012222221122122222112122221221112112112121112222121212112111211111211211211111111111111111111", "positions_angstrom": [[8.095, 3.226, 10.615], [3.511, 5.477, 10.246], [7.95, 0.364, 14.864], [10.055, 2.446, 9.126], [4.059, 4.326, 6.176], [10.076, 6.903, 7.968], [2.858, 6.093, 11.652], [5.11, 9.127, 14.643], [9.13, 8.247, 6.09], [6.52, 6.773, 7.931], [8.006, 0.011, 6.022], [5.099, 7.879, 11.53], [5.602, 4.932, 6.11], [1.937, 6.441, 5.868], [0.631, 7.518, 9.886], [5.473, 0.71, 6.759], [6.51, 5.317, 12.22], [7.048, 4.171, 8.163], [5.833, 6.77, 12.467], [9.766, 10.467, 7.874], [9.065, 0.777, 10.513], [5.554, 7.912, 9.996], [9.856, 9.934, 17.721], [3.213, 1.957, 9.497], [4.514, 2.984, 9.588], [9.362, 6.978, 11.734], [3.003, 5.303, 5.33], [2.064, 6.485, 7.494], [5.468, 10.12, 13.426], [5.613, 4.018, 12.638], [2.16, 3.228, 9.531], [3.495, 5.427, 13.014], [3.913, 1.186, 6.603], [9.512, 7.02, 10.157], [7.743, 4.491, 9.661], [3.496, 7.616, 11.633], [1.339, 5.717, 11.747], [9.46, 9.825, 6.384], [6.688, 5.288, 10.606], [7.665, 1.368, 8.216], [1.809, 9.397, 6.126], [8.27, 7.917, 9.613], [6.841, 5.403, 7.108], [6.835, 9.361, 8.135], [4.177, 0.56, 13.229], [9.479, 2.363, 10.74], [6.793, 7.977, 8.99], [0.389, 10.054, 5.601], [3.007, 0.001, 5.893], [3.002, 1.264, 12.335], [3.948, 2.685, 5.884], [3.451, 4.23, 9.246], [1.074, 7.456, 8.329], [0.328, 6.162, 5.563], [9.141, 1.09, 8.891], [9.542, 6.713, 6.441], [2.405, 8.268, 15.226], [3.537, 4.511, 7.657], [3.185, 2.862, 12.538], [7.606, 9.833, 16.079], [9.134, 5.388, 9.746], [3.166, 1.264, 8.048], [1.465, 8.93, 7.689], [0.929, 4.31, 19.376], [6.665, 0.599, 13.863], [2.218, 7.992, 5.364], [1.761, 0.674, 13.158], [4.122, 3.98, 13.266], [8.254, 5.712, 6.328], [3.066, 0.937, 10.748], [6.946, 0.243, 7.265], [0.27, 5.006, 15.494], [9.757, 9.521, 22.991], [2.754, 3.024, 21.422], [8.002, 5.428, 23.418], [8.006, 1.614, 21.902], [9.752, 3.026, 21.419], [4.504, 1.614, 21.906], [4.487, 5.779, 18.027], [8.02, 1.9, 19.734], [2.754, 8.272, 21.406], [1.005, 10.666, 23.423], [7.817, 9.635, 19.148], [8.008, 10.67, 23.423], [9.756, 5.745, 21.603], [6.256, 9.523, 22.995], [6.254, 10.999, 21.613], [1.007, 6.86, 21.886], [8.109, 4.372, 18.977], [8.021, 7.122, 19.711], [4.502, 10.67, 23.428], [5.511, 9.249, 17.479], [9.76, 8.272, 21.403], [2.756, 4.277, 23.004], [6.255, 4.281, 22.999], [8.003, 2.984, 23.375], [2.784, 3.316, 19.402], [9.754, 4.278, 23.001], [9.757, 10.999, 21.607], [7.951, 1.79, 15.675], [4.422, 11.016, 18.103], [8.19, 6.006, 17.761], [4.507, 2.982, 23.379], [7.578, 6.577, 15.708], [6.172, 8.432, 19.32], [1.005, 1.613, 21.901], [9.76, 3.15, 19.353], [0.995, 7.2, 19.798], [1.005, 8.224, 23.361], [9.741, 8.559, 19.293], [1.006, 5.422, 23.419], [5.98, 7.927, 16.014], [0.951, 1.819, 19.792], [1.037, 9.655, 19.502], [6.255, 5.746, 21.598], [8.008, 8.23, 23.357], [6.25, 3.025, 21.418], [2.757, 5.742, 21.605], [2.743, 8.527, 19.307], [8.006, 6.863, 21.884], [2.846, 7.1, 17.892], [4.507, 5.426, 23.419], [2.74, 9.902, 17.641], [2.755, 9.521, 22.993], [2.706, 1.913, 18.0], [8.217, 0.608, 17.771], [1.001, 2.979, 23.376], [4.54, 7.076, 19.733], [0.787, 3.563, 14.931], [6.278, 1.577, 17.847], [6.257, 8.275, 21.405], [4.292, 1.273, 16.113], [2.917, 4.448, 17.657], [4.469, 9.665, 19.668], [5.635, 9.308, 12.065], [9.812, 1.934, 17.789], [4.509, 8.229, 23.357], [6.328, 6.902, 17.878], [6.257, 3.156, 19.243], [2.755, 10.997, 21.61], [9.744, 7.21, 17.827], [4.549, 1.88, 19.729], [4.506, 6.861, 21.884], [1.002, 11.098, 18.033], [2.625, 2.914, 16.089], [1.604, 5.826, 15.873], [4.463, 6.637, 16.046], [1.056, 5.956, 18.046], [5.911, 4.164, 17.395], [10.198, 2.801, 12.105], [4.586, 4.393, 19.584], [9.829, 5.723, 14.411], [9.281, 0.144, 14.064], [2.866, 10.148, 15.16], [0.171, 1.631, 14.055], [9.874, 4.842, 16.88], [8.291, 5.974, 14.476], [7.786, 5.222, 13.203], [5.948, 2.613, 15.891], [9.994, 5.14, 12.329], [2.808, 6.974, 15.8], [4.249, 3.6, 14.833], [1.336, 1.072, 15.891]]}, "run_times": ["melt and quench of 2 cells with the learned potential PET-MAD, 64 runs (163 atoms): 3,358 to 9,322 s each on 4 vCPUs (AMD EPYC).", "r²SCAN relaxation in VASP, 128 runs (163 atoms): 1,114 to 22,033 s each on 16 vCPUs (AMD EPYC, Intel Xeon).", "HSE06 single point in VASP, 4 runs (163 atoms): 1,211 to 2,397 s each on 16 vCPUs (AMD EPYC, Intel Xeon)."]}